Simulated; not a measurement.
{"material": "amorphous SiO₂/largely crystalline HfO₂ with an oxide layer of 75% Ti and 25% Lu", "family": "dipole layers between amorphous silica and largely crystalline hafnia", "design": {"dopant": "Ti", "codopant": "Lu", "share": 25}, "added_cations_1e14_per_cm2": {"Lu": 1.81, "Ti": 5.44}, "method": "Learned potentials made this structure. NEP89 quenched the two films, and PET-MAD relaxed them, and then, with every mass set to 25 u, melted the middle of the stack at 5000 K, held it at 3200 K for 4.5 ps, cooled it to 1400 K in 9 ps and then to 100 K, and relaxed it. r²SCAN at 500 eV (PAW, Γ point, dipole correction) then relaxed it for up to 12 steps, towards 0.12 eV/Å. Atoms tagged 0 stayed where the potentials put them, and those tagged 2 moved as one body. The undoped stacks' and crystalline oxides' values were calculated beforehand in the DFT code, with the same PAW files. A threshold shift is the vacuum step of a blank, which is the same stack with a layer of HfO₂, less this stack's.", "check_against_measurements": "This method missed its check: for six elements, differences between mean shifts were 0.32 V off, where 0.25 was allowed and predicting no change gives 0.44. That supports a large change's direction, and not its size. The other quantities are unchecked. No measured shift was compared for Lu. Measured with Ti alone, in other stacks: about +0.25 V for 1 nm of its oxide (Maeng et al., Applied Physics Letters 96, 082905, 2010).", "limits": "There is no silicon channel, gate metal or fixed charge, and the layer was put at the interface by hand. The potentials have no explicit long-range electrostatics. PET-MAD's energies favour large dipoles more than r²SCAN's do, so it probably exaggerates differences between layers. The slab's free faces can set its gap. The melt's height is fixed by an assumed volume for each oxide, which the added thickness mostly repeats.", "note": "This is one small glass. Its step scatters from glass to glass by 0.6 to 1.2 V, depending on the layer, so only the mean of many is a prediction. A state's shares are as the DFT code divides it among the atoms, and another division would give other shares.", "zero_of_the_shifts": "The blank only adds HfO₂ to HfO₂, which should shift nothing, yet its vacuum step lies 0.26 ± 0.05 V from that of the stack with no layer, for an unknown cause. So the zero of these shifts is unsure by about that much, and those from the blank were mostly more negative than the measured ones. This layer's mean shift is negative from the blank and positive from the stack with no layer, so the calculation doesn't show which way it moves a threshold.", "threshold_shift_of_all_cells_V": {"mean": -0.099, "standard_error": 0.064, "cells": 126, "mean_from_the_stack_with_no_layer": 0.167}, "r2SCAN": {"vacuum_step_hafnia_less_silica_eV": -1.032, "slab_gap_eV": 2.897, "highest_filled_state_shares": {"O": 0.94, "Si": 0.0, "Hf": 0.05, "Ti": 0.0, "Lu": 0.0}, "lowest_empty_state_shares": {"O": 0.23, "Si": 0.0, "Hf": 0.02, "Ti": 0.74, "Lu": 0.01}, "threshold_shift_V": 0.082, "largest_force_left_eV_per_angstrom": 0.081, "dopants": {"Lu": {"effective_coordination_number": 5.25, "oxygen_bond_angstrom": 2.219, "share_of_its_oxygens_on_Si": 0.27, "share_of_its_oxygens_on_Hf": 0.55}, "Ti": {"effective_coordination_number": 4.22, "oxygen_bond_angstrom": 1.859, "share_of_its_oxygens_on_Si": 0.33, "share_of_its_oxygens_on_Hf": 0.48}}, "Si_O_Si_bridges": 42, "oxygens_on_one_Si": 12, "O_O_bonds": 0}, "structure_from_the_learned_potentials": {"cell_angstrom": [10.5, 10.5, 29.0], "elements": "O O O O Si O O Si O O O Si O O Si O O Si O O O O O O O O O O Si O Si O Si O O Si O Si O O O O Si O Si O O Si O O Si Si Si O O Si O O O O O Si Si O Si Si O Si Si Si O O O O O O O O O O Hf Hf Hf Hf Hf O Hf O O Hf Hf O O O O O O O O Hf O O O Hf Hf O Hf O O Hf Hf O Hf O O Hf O O O O O O Hf O O Hf Hf Hf O O Hf Hf Hf O Hf O O O O O O O O O O Ti Lu O Ti Ti O O O O O O Ti O O Lu O O O O Ti O Ti", "tags": "01000010101100001000110010110110011101110110101010101000111111100011011021212121222121112212122222112212122111122221211112211211211122221111122111111111111111111111111", "positions_angstrom": [[1.927, 1.31, 7.64], [9.727, 8.266, 16.803], [3.949, 4.829, 5.868], [0.362, 1.265, 5.519], [1.901, 1.433, 6.007], [4.692, 8.739, 5.384], [6.47, 6.744, 12.071], [2.369, 4.428, 5.998], [0.451, 6.567, 11.991], [0.579, 6.617, 7.442], [9.534, 0.249, 11.228], [3.663, 7.276, 10.484], [9.398, 4.539, 7.22], [5.057, 4.369, 8.069], [8.849, 8.543, 6.064], [2.846, 0.21, 5.492], [7.25, 7.886, 15.21], [0.757, 1.27, 8.756], [10.086, 7.746, 5.343], [2.122, 8.178, 5.863], [9.586, 3.082, 11.502], [8.606, 5.412, 11.835], [7.41, 8.107, 5.431], [7.438, 3.297, 8.445], [5.281, 2.557, 10.03], [5.612, 6.641, 6.678], [4.731, 7.777, 9.343], [4.762, 9.237, 16.001], [5.364, 5.053, 6.638], [1.436, 9.842, 11.912], [1.552, 3.254, 13.891], [6.166, 9.104, 7.502], [8.04, 3.655, 6.968], [2.192, 6.8, 9.964], [0.036, 5.328, 9.53], [8.697, 8.261, 9.254], [9.86, 1.13, 7.952], [0.654, 3.041, 11.286], [2.242, 10.17, 16.055], [4.046, 6.002, 11.414], [2.357, 2.89, 5.445], [7.755, 9.489, 9.812], [7.429, 6.051, 10.956], [6.804, 4.389, 6.157], [1.087, 5.836, 10.693], [1.598, 4.3, 7.454], [3.997, 0.696, 11.646], [5.981, 8.136, 6.195], [6.819, 0.971, 11.37], [1.528, 5.65, 5.244], [5.274, 1.066, 10.684], [9.491, 1.085, 6.364], [6.059, 3.736, 9.209], [8.904, 10.156, 5.913], [3.611, 9.394, 7.69], [0.962, 7.053, 5.925], [1.581, 4.397, 11.254], [10.066, 8.427, 10.156], [7.92, 6.908, 9.697], [0.923, 2.428, 9.814], [6.589, 4.726, 10.411], [7.97, 10.258, 11.234], [3.063, 9.894, 12.132], [8.875, 8.168, 7.638], [4.966, 9.235, 8.581], [0.256, 5.11, 7.958], [4.064, 1.166, 15.264], [0.284, 9.785, 10.762], [3.306, 9.262, 6.091], [3.594, 10.068, 15.197], [5.214, 0.003, 9.496], [8.444, 2.309, 6.144], [2.587, 6.758, 23.694], [1.414, 8.54, 18.865], [2.583, 1.509, 23.697], [7.265, 7.131, 17.697], [6.085, 9.198, 23.753], [9.719, 5.481, 20.04], [4.332, 1.548, 21.743], [6.129, 5.709, 20.071], [9.586, 5.387, 22.223], [4.336, 2.801, 23.327], [0.836, 8.05, 23.324], [2.449, 1.538, 16.79], [7.834, 8.051, 23.324], [0.874, 5.652, 17.971], [0.82, 6.843, 19.666], [2.595, 0.895, 20.007], [7.834, 1.551, 21.742], [0.836, 2.8, 23.325], [0.715, 1.637, 19.626], [2.586, 9.198, 23.756], [4.326, 5.882, 17.712], [0.837, 4.272, 21.936], [0.831, 1.549, 21.741], [2.586, 3.95, 23.754], [9.584, 6.755, 23.695], [7.833, 6.8, 21.74], [4.702, 5.949, 14.559], [7.789, 1.328, 19.458], [6.084, 6.757, 23.695], [9.586, 3.946, 23.748], [3.396, 3.477, 16.616], [2.588, 0.137, 22.228], [10.298, 9.392, 18.304], [6.085, 1.508, 23.697], [6.085, 5.387, 22.224], [7.904, 4.725, 18.581], [6.078, 0.39, 20.139], [4.724, 3.813, 15.1], [4.504, 1.65, 19.652], [7.835, 9.524, 21.937], [6.085, 0.137, 22.227], [9.586, 9.195, 23.748], [6.086, 3.949, 23.751], [5.854, 4.565, 18.467], [4.333, 6.798, 21.738], [9.442, 2.69, 19.495], [2.406, 5.61, 20.065], [6.295, 4.85, 16.351], [9.438, 7.959, 19.502], [4.335, 4.271, 21.937], [4.335, 8.049, 23.325], [9.172, 2.768, 16.752], [3.617, 8.609, 11.375], [7.836, 2.801, 23.325], [9.834, 4.228, 18.182], [2.743, 4.746, 18.246], [4.335, 9.522, 21.938], [1.362, 3.096, 18.332], [5.939, 0.703, 16.439], [7.94, 6.544, 19.545], [9.587, 0.136, 22.225], [0.839, 9.523, 21.938], [2.586, 5.386, 22.224], [7.835, 4.273, 21.936], [9.662, 0.19, 19.938], [0.668, 0.722, 17.77], [4.101, 3.601, 19.244], [1.131, 2.245, 15.2], [6.772, 0.002, 14.756], [9.586, 1.504, 23.697], [0.834, 6.798, 21.74], [4.245, 1.001, 17.772], [6.36, 2.638, 18.945], [5.172, 5.679, 12.795], [5.483, 7.146, 16.296], [9.104, 5.256, 16.476], [7.901, 3.888, 15.683], [9.785, 1.606, 15.398], [0.481, 4.483, 13.947], [7.857, 9.303, 12.522], [1.042, 10.366, 9.479], [6.311, 2.548, 15.72], [5.702, 3.963, 13.128], [9.45, 10.379, 15.069], [8.022, 9.377, 14.343], [1.299, 2.284, 12.594], [9.539, 7.159, 14.386], [7.844, 3.356, 12.504], [7.502, 0.417, 17.7], [8.145, 4.774, 14.166], [3.077, 3.693, 13.971], [3.368, 9.611, 13.682], [8.675, 7.044, 16.142], [8.647, 2.369, 14.296], [9.865, 5.814, 13.286]]}, "structure_after_r2SCAN": {"cell_angstrom": [10.5, 10.5, 29.0], "elements": "O O O O Si O O Si O O O Si O O Si O O Si O O O O O O O O O O Si O Si O Si O O Si O Si O O O O Si O Si O O Si O O Si Si Si O O Si O O O O O Si Si O Si Si O Si Si Si O O O O O O O O O O Hf Hf Hf Hf Hf O Hf O O Hf Hf O O O O O O O O Hf O O O Hf Hf O Hf O O Hf Hf O Hf O O Hf O O O O O O Hf O O Hf Hf Hf O O Hf Hf Hf O Hf O O O O O O O O O O Ti Lu O Ti Ti O O O O O O Ti O O Lu O O O O Ti O Ti", "tags": "01000010101100001000110010110110011101110110101010101000111111100011011021212121222121112212122222112212122111122221211112211211211122221111122111111111111111111111111", "positions_angstrom": [[1.927, 1.31, 7.64], [9.717, 8.427, 16.8], [3.949, 4.829, 5.868], [0.362, 1.265, 5.519], [1.901, 1.433, 6.007], [4.692, 8.739, 5.384], [6.471, 6.798, 12.032], [2.369, 4.428, 5.998], [0.423, 6.631, 11.97], [0.579, 6.617, 7.442], [9.535, 0.28, 11.164], [3.642, 7.31, 10.512], [9.398, 4.539, 7.22], [5.057, 4.369, 8.069], [8.849, 8.543, 6.064], [2.846, 0.21, 5.492], [7.258, 8.076, 15.208], [0.757, 1.27, 8.756], [10.086, 7.746, 5.343], [2.122, 8.178, 5.863], [9.562, 3.101, 11.499], [8.6, 5.447, 11.83], [7.41, 8.107, 5.431], [7.438, 3.297, 8.445], [5.286, 2.567, 10.02], [5.612, 6.641, 6.678], [4.716, 7.807, 9.378], [4.805, 9.475, 15.98], [5.364, 5.053, 6.638], [1.425, 9.869, 11.896], [1.55, 3.383, 13.895], [6.166, 9.104, 7.502], [8.04, 3.655, 6.968], [2.174, 6.844, 9.976], [0.022, 5.348, 9.524], [8.69, 8.266, 9.249], [9.86, 1.13, 7.952], [0.634, 3.073, 11.292], [2.287, 10.399, 16.077], [4.034, 6.022, 11.41], [2.357, 2.89, 5.445], [7.735, 9.475, 9.823], [7.424, 6.067, 10.936], [6.804, 4.389, 6.157], [1.061, 5.875, 10.689], [1.598, 4.3, 7.454], [3.981, 0.723, 11.607], [5.981, 8.136, 6.195], [6.806, 0.964, 11.348], [1.528, 5.65, 5.244], [5.271, 1.077, 10.662], [9.491, 1.085, 6.364], [6.063, 3.744, 9.207], [8.904, 10.156, 5.913], [3.611, 9.394, 7.69], [0.962, 7.053, 5.925], [1.552, 4.436, 11.248], [10.061, 8.437, 10.14], [7.922, 6.904, 9.669], [0.918, 2.414, 9.839], [6.578, 4.75, 10.396], [7.977, 10.28, 11.22], [3.048, 9.942, 12.134], [8.875, 8.168, 7.638], [4.966, 9.235, 8.581], [0.256, 5.11, 7.958], [4.103, 1.391, 15.236], [0.283, 9.796, 10.736], [3.306, 9.262, 6.091], [3.615, 10.298, 15.188], [5.21, 0.017, 9.473], [8.444, 2.309, 6.144], [2.628, 7.032, 23.695], [1.403, 8.791, 18.828], [2.624, 1.783, 23.698], [7.245, 7.3, 17.682], [6.126, 9.472, 23.754], [9.754, 5.747, 20.042], [4.373, 1.822, 21.744], [6.157, 5.96, 20.075], [9.627, 5.661, 22.224], [4.376, 3.076, 23.328], [0.878, 8.324, 23.325], [2.475, 1.748, 16.835], [7.875, 8.325, 23.325], [0.901, 5.88, 17.982], [0.849, 7.09, 19.664], [2.635, 1.139, 19.99], [7.876, 1.825, 21.743], [0.877, 3.074, 23.326], [0.741, 1.858, 19.629], [2.627, 9.473, 23.757], [4.349, 6.097, 17.701], [0.878, 4.546, 21.937], [0.872, 1.824, 21.742], [2.627, 4.224, 23.755], [9.625, 7.029, 23.696], [7.874, 7.075, 21.741], [4.73, 6.056, 14.565], [7.826, 1.57, 19.46], [6.125, 7.031, 23.695], [9.627, 4.22, 23.749], [3.409, 3.68, 16.628], [2.629, 0.411, 22.229], [10.277, 9.617, 18.274], [6.126, 1.782, 23.698], [6.126, 5.661, 22.224], [7.944, 4.96, 18.61], [6.124, 0.641, 20.141], [4.722, 3.915, 15.105], [4.549, 1.884, 19.651], [7.876, 9.798, 21.938], [6.126, 0.411, 22.228], [9.627, 9.469, 23.749], [6.127, 4.223, 23.752], [5.89, 4.805, 18.477], [4.374, 7.072, 21.738], [9.482, 2.933, 19.522], [2.442, 5.869, 20.061], [6.318, 5.008, 16.36], [9.446, 8.212, 19.49], [4.376, 4.546, 21.938], [4.376, 8.323, 23.326], [9.156, 2.952, 16.812], [3.612, 8.611, 11.457], [7.877, 3.076, 23.326], [9.86, 4.46, 18.208], [2.77, 4.974, 18.263], [4.376, 9.796, 21.939], [1.399, 3.315, 18.351], [5.984, 0.866, 16.448], [7.958, 6.791, 19.548], [9.628, 0.411, 22.226], [0.88, 9.797, 21.939], [2.627, 5.661, 22.225], [7.876, 4.547, 21.936], [9.691, 0.43, 19.932], [0.663, 0.956, 17.753], [4.14, 3.83, 19.248], [1.153, 2.424, 15.239], [6.821, 0.212, 14.729], [9.627, 1.779, 23.698], [0.875, 7.072, 21.741], [4.303, 1.224, 17.767], [6.405, 2.873, 18.929], [5.172, 5.758, 12.797], [5.483, 7.327, 16.275], [9.137, 5.428, 16.477], [7.91, 4.05, 15.715], [9.825, 1.764, 15.485], [0.471, 4.607, 13.938], [7.914, 9.38, 12.552], [1.055, 10.355, 9.453], [6.35, 2.702, 15.733], [5.711, 4.052, 13.134], [9.491, 10.54, 15.14], [8.059, 9.556, 14.371], [1.278, 2.372, 12.634], [9.542, 7.295, 14.376], [7.853, 3.431, 12.556], [7.548, 0.602, 17.71], [8.14, 4.919, 14.18], [3.072, 3.84, 13.968], [3.346, 9.773, 13.702], [8.686, 7.203, 16.123], [8.718, 2.515, 14.346], [9.841, 5.927, 13.291]]}, "run_times": ["melt and quench of 2 cells with the learned potential PET-MAD, 64 runs (167 atoms): 2,076 to 5,847 s each on 4 vCPUs (AMD EPYC, Intel Xeon).", "r²SCAN relaxation, 128 runs (167 atoms): 122 to 1,165 s each on 16 vCPUs (AMD EPYC, Intel Xeon).", "HSE06 single point, 4 runs (167 atoms): 754 to 1,381 s each on 16 vCPUs (Intel Xeon)."]}